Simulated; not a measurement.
{"formula": "CsTlAsH", "space_group": "P3m1", "property": "refractive index and optical absorption", "method": {"name": "r²SCAN+rVV10 by independent particles, moved to HSE06's gap, without excitons, local fields, phonons or spin–orbit coupling", "program": "dft", "known_error": "In our tests on 54 crystals with direct gaps over 1.2 eV, it missed the refractive index measured below the gap by 3% on average, while Abbe numbers were about a quarter too high, and absorption near the edge was often only half the measured."}, "notes": ["If p, d or f levels of Tl form a band edge, spin–orbit coupling mixes them, which can shrink the spread between polarisations.", "The onsets share the error of HSE06's gap. In our tests on 150 semiconductors to which it gave 1 to 4 eV, HSE06 missed the measured gap by 0.3 eV on average, and was up to about 1 eV too narrow in ionic ones.", "The remaining notes are on the crystal's structure and ground state.", "Without spin–orbit coupling, a narrow gap in r²SCAN+rVV10 of a compound of Sb, Te, Hg or Tl can be too wide as well as too narrow."], "caution": "Some of these results are doubtful; see the notes after them.", "structure": {"cell": {"a": 4.824, "c": 6.148}, "sites": [["Cs", "1a", 0, 0, 0], ["Tl", "1b", "1/3", "2/3", 0.4344], ["As", "1c", "2/3", "1/3", 0.6178], ["H", "1c", "2/3", "1/3", 0.8695]], "relaxed_in": "r²SCAN+rVV10", "starting_structure": "a calculated one from the Alexandria database"}, "values": {"refractive_index_at_long_wavelengths": 2.71, "electronic_permittivity": 7.33, "refractive_index_at_589_nm": 3.51, "refractive_index_at_589_nm_by_polarisation": {"across c": 3.78, "along c": 2.9}, "birefringence_at_long_wavelengths": 0.427, "birefringence_at_589_nm": 0.884, "abbe_number": null, "onset_of_direct_absorption_at_1_per_μm_eV": 1.7, "onset_above_band_gap_eV": 0.45, "onset_of_direct_absorption_at_10_per_μm_eV": 2.15, "direct_absorption_at_589_nm_per_μm": 8.4, "efficiency_of_an_ideal_solar_cell_0.5_μm_thick_by_direct_absorption_percent": 19.3}, "ground_state": {"method": "r²SCAN+rVV10", "program": "dft", "energy_above_hull_meV_per_atom": 70, "magnetic_order": "none"}, "notes_on_the_results": {"notes": ["Every transition is moved up by 0.28 eV, which makes the least direct gap 1.68 eV, as in HSE06. The band gap in HSE06 is 1.25 eV, and without phonons nothing is absorbed between the two.", "The transition across r²SCAN+rVV10's least direct gap, at A, is allowed: its Kane energy 2|p|²/m is 3.89 eV, as a mean over polarisations (5.8 across c and 0.00 along c). That is summed over the 2 transitions within about 0.03 eV of the lowest.", "Some polarisation reaches 1 per μm at 1.69 eV, and at 2.10 eV all of them do, a spread of 0.42 eV. By axis, it is first reached at 1.69 eV across c and 2.10 eV along c.", "Up to 9 eV, the mean ε₂, smoothed by 0.1 eV, has peaks of 10 at 2.6 eV, 8.8 at 3.6 eV and 2.6 at 8.1 eV.", "Light of 589 nm lies above the direct gap, so the index there is the real part of a complex one, which we haven't tested and which can change fast with the wavelength. The mean index rises by 0.3685 from 656 to 486 nm, for an Abbe number of 6.8, which doesn't count, since the crystal absorbs at or near those wavelengths.", "Sunlight (AM1.5G) offers 37.8 mA/cm² above the band gap of 1.25 eV, of which a film 500 nm thick on a mirror, with no reflection at its front, absorbs 22.4 by direct transitions. With only the radiative loss of a perfect absorber with that gap, a film's efficiency would be 19.3%. With so indirect a gap a real film also absorbs with a phonon's help, as silicon does, and could be far more efficient.", "Spin–orbit coupling, which is left out, narrows the least direct gap by 0.21 eV, and may move the onsets by as much. The absorption at 589 nm could then be much stronger."]}, "run_times": {"this_property": ["HSE06 single point with band energies (4 atoms, 144 k-points, bands at 1 k-point): 24 s on 16 vCPUs (Intel Xeon).", "r²SCAN+rVV10 single point with independent-particle optics (4 atoms, 144 k-points, 42 bands, k·p interpolation between the k-points): 36 s on 4 vCPUs (Intel Xeon).", "r²SCAN+rVV10 single point with independent-particle optics (4 atoms, 144 k-points, 1 k-point for the optics, 8 empty bands): 8 s on 4 vCPUs (Intel Xeon).", "Together these used 9.3 vCPU-minutes."]}}